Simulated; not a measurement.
{"material": "amorphous As₂₇Se₇₃", "family": "selector and phase-change alloys", "design": {"base": "Se", "second": "As", "second_percent": 27, "third": null, "third_percent": 0, "fourth": null, "fourth_percent": 0}, "nominal_atomic_percent": {"As": 27.0, "Se": 73.0}, "method": "One cell of this glass, which learned potentials quenched from the melt and DFT then relaxed. One cell's values scatter about the glass's. The melts were cooled under a load, which was chosen to bring six trial glasses near their measured densities. So fast a quench leaves more disorder than a real glass has, and the composition may really crystallise or unmix. The cells were relaxed in r²SCAN+rVV10 at one k-point, without spin, first by VASP and then more tightly by our DFT code, which moved this cell's atoms by up to 1.33 Å. The density, the neighbours, the spectrum and HSE06's levels are our DFT code's, of the cells as it left them. The moduli, the formation energy and any dielectric constant are VASP's, of the cells as VASP had left them. A cell counts as relaxed if no force is over 0.15 eV/Å. A learned potential proposes how the ions follow a strain or a field, and directions in which it slides are pinned. That can leave one cell's modulus a fifth too high. The moduli are Voigt's averages, an upper bound. Neighbours are counted within 0.4 Å of the sum of their covalent radii but not across four-membered rings, and their means are over the atoms. The mean bond length averages each kind of bond's median. The formation energy is from the elements' crystals and molecules, whose runs had their own cutoff and k-meshes, with no correction. The electrons' responses are plain r²SCAN's. The spectrum is our DFT code's, of independent electrons on a 2×2×2 mesh, with the empty bands raised by HSE06's shift. Tauc's line is fitted where α is 100,000 to 400,000 per cm. The index is at 1550 nm, from that spectrum alone. The index leaves out the defects' absorption, below the Tauc gap or under 0.25 eV in r²SCAN. From that cut up to the foot of the range of Tauc's fit, or to 0.2 eV above the cut if that is higher, ε₂ is capped by a curve of Tauc's form, (1 − cut/E)², which is scaled to meet the spectrum there, so that ε₂ falls to zero with no step. That shape is a choice. The cut, and the share of ε₂ that the cap keeps, are the whole glass's. A nearly gapless cell's index can be a fifth from the others'.", "check_against_measurements": {"summary": "Against measurements on chalcogenide films and glasses, this method's mean error, and its root-mean-square error in a change, were: density 3% low and 4% (32 cases, and 1 with no value); Young's modulus 14% low and 20% (32 cases); index 7% high and 11% (18 cases); dielectric constant κ 4% high and 24% (8 cases, and 2 with no value); Tauc gap 22% low and 29% (27 cases). Over amorphous materials of all sorts, they were 1% high and 2% for 50 bond lengths, and 1% high and 13% for 53 coordination numbers. Between like materials the Tauc gap did no better than predicting no change. There were too few cases to judge dielectric constant κ. No formation energy or thermal conductivity was compared. The check didn't have the cap on the spectrum, or our DFT code's relaxation, spectra and levels, so the errors with those are untested.", "properties": {"density": {"bar": "met", "least_change_taken_as_resolved": "10%"}, "Young's modulus": {"bar": "missed, with an error in a change of 20%, against a bar of 13% and 44% for predicting no change", "least_change_taken_as_resolved": "22%"}, "refractive index": {"bar": "missed, with an error in a change of 11%, against a bar of 3.5% and 22% for predicting no change", "least_change_taken_as_resolved": "13%"}, "mean bond length": {"bar": "missed, with an error in a change of 2.7% among films, against a bar of 2% and 22% for predicting no change", "least_change_taken_as_resolved": "4%"}, "mean coordination number": {"bar": "missed, with an error in a change of 13% (15% among films), against a bar of 10% and 69% for predicting no change", "least_change_taken_as_resolved": "17%"}}, "failed": {"Tauc gap, between like materials": "an error in a change of 29%, against a bar of 9% and 24% for predicting no change"}}, "atoms_in_the_cell": {"As": 26, "Se": 71}, "density_g_per_cm3": 4.327, "youngs_modulus_gpa": null, "mean_coordination": 2.309, "mean_bond_length_angstrom": 2.404, "formation_energy_ev_per_atom": 0.008, "static_dielectric_constant": 11.123, "refractive_index": 2.752, "tauc_gap_ev": 1.659, "bulk_modulus_gpa": null, "shear_modulus_gpa": null, "electronic_dielectric_constant": 7.759, "hse06_gap_between_levels_at_gamma_ev": 1.629, "failures": [], "structure_from_the_learned_potential": {"cubic_cell_side_angstrom": 14.195, "positions_angstrom": {"As": [[2.011, 4.449, 14.174], [9.221, 11.12, 10.677], [0.283, 13.522, 0.731], [1.143, 12.976, 11.469], [4.237, 13.728, 5.904], [3.747, 13.469, 0.044], [3.114, 11.168, 3.367], [4.207, 5.724, 8.119], [11.091, 13.699, 13.512], [10.437, 3.057, 5.191], [8.704, 5.769, 2.398], [4.125, 7.896, 1.208], [1.853, 6.291, 2.965], [12.779, 7.097, 4.842], [6.787, 8.914, 12.13], [7.358, 1.655, 5.698], [14.135, 9.892, 10.226], [3.159, 7.961, 5.941], [13.355, 4.244, 7.304], [7.688, 1.921, 11.852], [2.094, 1.282, 8.066], [6.756, 5.252, 13.062], [9.78, 9.065, 1.54], [11.566, 9.22, 12.539], [10.292, 10.252, 5.611], [10.921, 5.893, 11.225]], "Se": [[12.874, 12.602, 4.131], [4.086, 12.311, 9.317], [4.191, 5.88, 2.537], [10.599, 12.005, 7.211], [8.829, 8.906, 6.984], [9.72, 11.345, 2.282], [11.814, 3.06, 3.157], [8.801, 7.933, 3.463], [0.865, 8.16, 8.832], [0.991, 4.188, 2.11], [10.565, 7.131, 13.23], [1.939, 11.81, 0.461], [12.643, 1.273, 12.957], [2.296, 3.974, 10.309], [11.134, 2.182, 11.371], [5.42, 1.801, 12.67], [1.061, 9.81, 3.779], [4.911, 7.797, 10.989], [0.056, 11.173, 5.383], [5.368, 7.302, 6.722], [13.822, 8.365, 12.044], [9.068, 10.799, 13.025], [1.811, 2.089, 13.663], [8.445, 11.121, 4.331], [12.006, 2.294, 6.856], [7.155, 10.012, 10.057], [4.101, 11.315, 5.629], [6.272, 13.994, 4.626], [2.947, 1.155, 1.325], [6.628, 2.962, 3.772], [10.868, 9.315, 10.255], [5.792, 3.437, 0.146], [3.668, 2.952, 5.356], [12.155, 9.02, 2.051], [9.231, 0.596, 9.019], [10.207, 4.015, 12.533], [10.661, 6.507, 5.882], [5.245, 10.424, 13.23], [5.446, 13.736, 8.039], [7.027, 6.662, 0.838], [0.892, 5.719, 11.028], [13.679, 13.387, 9.72], [13.758, 4.909, 5.01], [1.427, 2.264, 5.94], [6.881, 11.798, 0.108], [4.668, 9.369, 3.105], [14.137, 4.799, 12.984], [2.315, 9.593, 7.583], [8.334, 12.617, 7.704], [8.602, 4.33, 9.041], [0.684, 2.319, 9.736], [5.322, 12.889, 1.689], [7.348, 5.142, 4.302], [2.19, 5.937, 6.863], [2.035, 10.788, 11.078], [9.968, 0.25, 1.391], [7.739, 14.039, 10.675], [0.659, 13.568, 7.71], [0.251, 14.01, 3.133], [10.177, 2.571, 1.554], [6.76, 3.393, 10.139], [9.52, 0.839, 5.012], [12.427, 6.728, 2.492], [7.16, 10.531, 6.776], [1.686, 7.776, 1.069], [3.122, 14.051, 10.637], [8.845, 6.442, 10.048], [12.659, 12.062, 0.192], [4.788, 3.437, 7.339], [11.808, 6.013, 7.882], [4.534, 6.062, 12.53]]}}, "structure_relaxed_by_dft": {"cubic_cell_side_angstrom": 14.259, "positions_angstrom": {"As": [[1.675, 4.466, 14.22], [8.775, 10.846, 10.701], [0.29, 13.884, 1.069], [0.986, 13.096, 11.483], [4.162, 13.569, 5.897], [3.852, 13.678, 0.201], [3.398, 10.789, 3.385], [3.922, 5.649, 8.123], [11.12, 13.779, 13.594], [10.706, 3.06, 4.908], [8.48, 5.941, 2.614], [4.009, 7.663, 1.123], [1.59, 6.165, 2.929], [12.667, 7.27, 5.081], [6.382, 8.671, 12.134], [7.14, 2.023, 5.614], [14.148, 9.887, 10.139], [3.702, 8.156, 6.045], [13.182, 4.389, 7.391], [7.778, 2.084, 11.593], [1.907, 1.153, 8.03], [6.711, 5.266, 13.237], [9.693, 9.136, 1.58], [11.506, 9.287, 12.54], [10.562, 10.755, 5.152], [10.946, 5.849, 11.457]], "Se": [[13.517, 11.899, 4.262], [4.448, 12.579, 9.713], [3.863, 5.577, 2.357], [11.8, 12.756, 5.75], [9.532, 10.091, 7.202], [9.403, 11.524, 2.041], [12.303, 1.768, 3.642], [8.741, 8.158, 3.566], [1.108, 8.216, 8.844], [0.502, 4.176, 2.015], [10.544, 7.215, 13.358], [1.857, 12.225, 0.338], [12.701, 1.074, 12.646], [2.101, 3.849, 9.99], [11.121, 2.312, 11.419], [5.576, 1.969, 12.566], [1.478, 9.334, 4.28], [4.546, 7.434, 11.07], [0.998, 10.77, 6.071], [5.564, 7.247, 7.289], [13.672, 8.321, 11.901], [8.648, 10.364, 12.997], [2.024, 2.122, 13.713], [8.52, 11.594, 4.199], [11.682, 2.492, 7.062], [6.835, 9.55, 9.961], [4.708, 11.245, 5.415], [6.091, 0.076, 4.626], [3.063, 1.339, 1.458], [6.247, 3.368, 3.803], [10.749, 9.403, 10.282], [6.116, 3.276, 0.198], [3.317, 2.959, 5.312], [12.094, 9.18, 2.075], [9.922, 13.934, 9.878], [10.36, 4.011, 12.891], [10.527, 6.832, 6.124], [4.881, 10.32, 13.138], [5.397, 13.83, 7.993], [6.949, 6.791, 0.887], [0.702, 5.517, 10.875], [13.564, 13.465, 9.665], [13.423, 4.974, 5.077], [1.122, 2.282, 6.045], [6.589, 11.586, 0.033], [4.956, 9.03, 3.007], [14.01, 4.457, 12.744], [2.587, 9.728, 7.81], [9.197, 13.83, 7.641], [9.044, 4.269, 8.971], [0.465, 2.087, 9.736], [5.24, 12.656, 1.819], [6.982, 5.499, 4.455], [2.33, 6.211, 6.415], [1.839, 10.904, 11.116], [9.95, 1.014, 0.837], [7.93, 13.975, 11.126], [0.58, 13.386, 7.723], [0.604, 13.657, 3.518], [11.599, 2.536, 1.546], [7.111, 3.017, 9.459], [9.197, 1.186, 4.66], [12.373, 6.949, 2.689], [7.951, 11.832, 7.448], [1.547, 7.85, 1.179], [3.071, 14.175, 10.823], [8.861, 6.245, 10.238], [12.674, 12.442, 0.619], [4.503, 3.391, 7.266], [11.793, 6.296, 8.042], [4.391, 5.786, 12.75]]}}, "structure_as_vasp_had_left_it": {"cubic_cell_side_angstrom": 14.232, "positions_angstrom": {"As": [[1.738, 4.565, 14.196], [9.029, 10.859, 10.685], [0.45, 13.66, 0.706], [1.117, 12.873, 11.556], [4.145, 13.507, 6.213], [3.973, 13.743, 0.176], [3.216, 11.09, 3.346], [3.84, 5.714, 8.068], [11.31, 13.66, 13.344], [10.599, 3.016, 4.882], [8.497, 5.892, 2.683], [3.96, 7.784, 1.13], [1.538, 6.284, 2.928], [12.75, 7.157, 5.12], [6.554, 8.758, 12.267], [7.064, 2.015, 5.561], [14.077, 9.842, 10.243], [3.298, 8.2, 5.971], [13.193, 4.217, 7.332], [7.652, 2.152, 11.447], [2.011, 1.12, 8.007], [6.767, 5.261, 13.306], [9.774, 9.093, 1.67], [11.497, 9.114, 12.585], [10.469, 10.729, 5.463], [10.893, 5.766, 11.404]], "Se": [[13.219, 12.645, 4.105], [4.663, 12.505, 10.057], [3.874, 5.791, 2.51], [11.078, 12.635, 6.861], [9.189, 9.634, 7.191], [9.538, 11.492, 2.158], [12.233, 1.736, 3.64], [8.732, 8.121, 3.627], [0.77, 8.23, 8.69], [0.574, 4.223, 2.023], [10.34, 7.085, 13.315], [2.182, 12.012, 0.372], [12.934, 1.083, 12.653], [2.147, 3.849, 9.985], [11.382, 2.219, 11.281], [5.46, 2.081, 12.442], [1.193, 9.707, 3.773], [4.83, 7.479, 11.08], [0.356, 11.205, 5.386], [5.302, 7.415, 7.116], [13.707, 8.203, 11.989], [8.893, 10.633, 13.007], [2.044, 2.225, 13.646], [8.533, 11.517, 4.259], [11.658, 2.355, 6.98], [6.986, 9.662, 10.094], [4.474, 11.208, 5.568], [6.059, 14.155, 4.858], [3.011, 1.368, 1.424], [6.2, 3.339, 3.715], [10.807, 9.191, 10.301], [6.114, 3.213, 0.179], [3.236, 2.985, 5.223], [12.11, 9.243, 2.32], [9.897, 0.061, 9.767], [10.397, 3.822, 12.743], [10.568, 6.775, 6.133], [4.99, 10.432, 13.133], [5.524, 13.703, 8.227], [6.927, 6.749, 1.014], [0.725, 5.55, 10.794], [13.718, 13.35, 9.711], [13.354, 4.827, 5.013], [1.109, 2.128, 6.0], [6.638, 11.798, 0.014], [4.783, 9.351, 2.891], [14.04, 4.546, 12.727], [2.297, 9.724, 7.628], [8.963, 13.39, 7.585], [9.037, 4.175, 8.848], [0.585, 2.015, 9.744], [5.434, 12.897, 1.83], [6.988, 5.398, 4.515], [2.097, 6.132, 6.495], [1.965, 10.73, 11.0], [10.075, 0.801, 0.708], [8.027, 13.993, 11.109], [0.853, 13.204, 7.843], [0.614, 14.03, 3.105], [11.628, 2.397, 1.482], [7.055, 2.941, 9.255], [9.117, 1.134, 4.631], [12.445, 6.961, 2.72], [7.604, 11.335, 7.394], [1.506, 7.813, 1.038], [3.143, 14.096, 10.939], [8.807, 6.106, 10.167], [12.806, 12.198, 0.345], [4.447, 3.454, 7.146], [11.804, 6.121, 8.042], [4.486, 5.846, 12.741]]}}, "notes_on_the_results": {"why_null": "Values of youngs_modulus_gpa, bulk_modulus_gpa and shear_modulus_gpa that aren't known to be sound are left out."}, "run_times": ["melt and quench on a learned NEP in LAMMPS, and an anneal on PET-MAD-S 1.6, 6 runs (97 to 103 atoms): 1,077 to 1,174 s each on 4 vCPUs (AMD EPYC).", "r²SCAN+rVV10 relaxation in our DFT code, 6 runs (97 to 103 atoms): 100 to 579 s each on 8 vCPUs (AMD EPYC).", "r²SCAN optical spectrum and HSE06 levels in our DFT code, 6 runs (97 to 103 atoms): 118 to 340 s each on 16 vCPUs (AMD EPYC, Intel Xeon)."]}